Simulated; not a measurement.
{"formula": "Y2ScSe3", "space_group": "Immm", "property": "optical response and colour of a metal", "method": {"name": "r²SCAN", "program": "dft", "known_error": "In our tests on 21 metals, its reflectance near 633 nm missed the measured one by 4 percentage points in the median, but by 19 to 28 in copper, TiN and AuAl₂, and in an earlier test by 38 in VN."}, "notes": ["The spectrum is that of independent particles, without local fields or spin–orbit coupling. The free electrons' damping isn't calculated, but taken as 0.1 eV. The transitions between bands are smeared by 0.1 eV, and their lifetimes, which would smooth peaks and dips, are left out.", "A reflectance is a flat surface's at normal incidence, and the colour is that of its mirror reflection in daylight. They and ε are means over polarisations. The film is free-standing and has that mean ε, and the sunlight is AM1.5G. The sphere is far smaller than the wavelength, and a value for a range is a mean over photon energy. The dip is the lowest clear local minimum from 390 to 750 nm, and its place is only rough.", "The lowest plasmon is taken as the first energy at which ε₁ rises through zero with an ε₂ under 2, or under 5 if that zero is sharp. The strongest peak of energy loss can lie far higher."], "structure": {"cell": {"a": 4.002, "b": 5.676, "c": 12.024}, "sites": [["Y", "4i", 0, 0, 0.3295], ["Sc", "2a", 0, 0, 0], ["Se", "2d", 0.5, 0, 0.5], ["Se", "4j", 0.5, 0, 0.1578]], "relaxed_in": "r²SCAN", "starting_structure": "a calculated one from the Alexandria database"}, "values": {"unscreened_plasma_energy_of_free_electrons_eV": 5.7, "least_unscreened_plasma_energy_over_polarisations_eV": 5.28, "polarisation_of_plasmon_and_onset": "along b", "lowest_plasmon_eV": 2.69, "interband_onset_eV": null, "width_of_clear_window_above_plasmon_eV": 0.0, "reflectance_percent": {"450 nm": 12, "550 nm": 53, "633 nm": 66, "650 nm": 68}, "permittivity_at_633_nm": {"ε1": -4.7, "ε2": 3.1}, "dip_in_reflectance": {"wavelength_nm": 400, "reflectance_percent": 7}, "interband_ε2": {"0.5 eV": 13, "0.75 eV": 4.6, "1 eV": 2.9, "1.25 eV": 2.4, "1.5 eV": 2.4, "2 eV": 2.6, "3 eV": 1.3, "5 eV": 6.9}, "plasmonic_quality_−ε1/ε2_at_633_nm": 1.5, "colour_CIELAB": {"L*": 77, "a*": -1, "b*": 52, "C*": 52}, "sunlight_absorbed_by_an_opaque_piece_percent": 34, "daylight_through_a_10_nm_film_percent": 75, "width_of_hyperbolic_range_eV": 0.0, "absorption_of_a_small_sphere_in_water_um2_per_um3": {"400 to 700 nm": 48, "700 to 1350 nm": 7.8}, "mean_interband_ε2_from_800_to_2500_nm": 4.0}, "ground_state": {"method": "r²SCAN", "program": "dft", "energy_above_hull_meV_per_atom": 26, "magnetic_order": "none"}, "notes_on_the_results": {"notes": ["The free electrons' plasma energy is 5.70 eV (5.8 along a, 6.0 along b and 5.3 along c). The plasmon is given for light polarised along b, where the crystal conducts best. With the transitions between bands, the lowest plasmon lies at 2.69 eV, where that polarisation's ε₁ rises through zero and ε₂, with the free electrons' part, is 1.6. By axis, the lowest plasmons are: 2.66 eV along a, 2.69 eV along b and 2.64 eV along c.", "For light polarised along b, the ε₂ of the transitions between bands is already over 1 at 0.3 eV, the lowest energy that is looked at, so no onset is given. It is over 1 at the plasmon, so no clear window, in which it would stay under 1, opens there.", "At 633 nm, depending on the polarisation, it reflects 66% along a, 62% along b and 70% along c, a contrast of 8 points.", "Between 0.5 and 5 eV, a small sphere of it in water absorbs with its most prominent peak at 2.16 eV, where its cross-section for each volume is 90 μm² per μm³ and ε is −3.0 + 2.1i for the polarisation that absorbs most. The sphere's plasmon needs ε₁ near −3.5 and a small ε₂.", "From 7.43 eV to 7.80 eV, ε₁ is negative for one polarisation and positive for another, and that is the widest of several such stretches. But to count as hyperbolic it has to be larger in size than ε₂ in both, and no such range is 0.05 eV wide. Within that stretch it comes nearest at 7.51 eV, where ε is 0.17 + 7.4i along a, 0.48 + 7.7i along b and −0.53 + 8.2i along c."]}, "run_times": {"this_property": ["r²SCAN single point with independent-particle optics (6 atoms, 480 k-points, 240-point k-mesh for the optics, 97 bands, k·p interpolation between the k-points): 77 s on 4 vCPUs (AMD EPYC)."]}}